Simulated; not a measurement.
{"formula": "Ga2O3", "space_group": "C2/m", "property": "lattice thermal conductivity", "of": {"temperature_K": 300}, "method": {"name": "the phonons' Boltzmann equation with three-phonon, four-phonon and isotope scattering, and wave-like tunnelling between branches, on forces from r²SCAN", "program": "The DFT code, phono3py 4.13 and FourPhonon 1.3, with our own scripts for the force constants", "known_error": "In our test of r²SCAN near 300 K on 44 crystals that are bonded in three dimensions, it lay typically 13% above single crystals' measured values and 50% above polycrystals', and one in ten was off by a factor of 2."}, "notes": ["The conductivity is a mean over directions, for the perfect lattice as it is at 0 K, whether or not that survives to this temperature.", "The force constants were fitted to the forces in 142 randomly displaced supercells, with Born charges found by perturbation theory with r²SCAN.", "The strongest bonds set the cubic forces' share, which says little of a loosely held atom.", "The carriers' medians are weighted by the heat that each mode carries, and that of the free path needn't be the product of the other two. These medians follow whichever modes still carry the heat, so more scattering can raise them.", "Branches are counted from the lowest at each wavevector.", "The phonons' mesh has 918 wavevectors, and a listed mode's share of the heat is that of all its equivalent wavevectors together. The modes nearest Γ also stand for the longer waves that the mesh misses, so their shares, and those of the lowest frequencies, depend on the mesh.", "Tunnelling between branches is in the conductivity, and is left out of the shares of the heat and of the medians. Tunnelling isn't calculated again for any figure in grains, with one isotope or without four-phonon scattering.", "The grains' walls are taken to scatter every phonon.", "Wavevectors q are in the reciprocal axes of the conventional cell.", "The remaining notes are on the crystal's structure and ground state.", "The gap in r²SCAN is typically 20 to 30% too narrow, by our tests."], "structure": {"cell": {"a": 12.257, "b": 3.039, "c": 5.808, "beta": 103.8}, "sites": [["Ga", "4i", 0.0905, 0, 0.2948], ["Ga", "4i", 0.3413, 0, 0.1855], ["O", "4i", 0.1642, 0, 0.6091], ["O", "4i", 0.1733, 0, 0.0635], ["O", "4i", 0.4963, 0, 0.7562]], "relaxed_in": "r²SCAN", "starting_structure": "a measured one from the Crystallography Open Database"}, "values": {"conductivity_W_per_m_K": 17, "conductivity_by_axis_W_per_m_K": {"a": 14, "b": 22, "c": 16}, "principal_conductivities_W_per_m_K": [14, 17, 22], "isotopically_pure_conductivity_W_per_m_K": 18, "conductivity_in_100_nm_grains_W_per_m_K": 9.8, "lattice_thermal_diffusivity_mm2_per_s": 6.0, "isochoric_heat_capacity_MJ_per_m3_K": 2.89, "heat_carriers": {"median_free_path_nm": 72, "median_speed_km_per_s": 3.7, "median_lifetime_ps": 18, "percent_of_heat_capacity_that_carries_half_the_heat": 0.85}, "frequency_below_which_heat_is_carried_cm-1": {"50%": 79, "90%": 220}, "percent_of_heat_by_frequency_cm-1": {"0 to 50": 23, "50 to 100": 39, "100 to 150": 17, "150 to 200": 8, "200 to 250": 6, "250 to 300": 3, "over 300": 3}, "percent_of_heat_by_branch": {"1": 22, "2": 30, "3": 21, "4": 5, "5": 4, "6": 3, "7 to 30": 16}, "modes_that_carry_the_most_heat": [{"branch": 3, "at": "q = (0, 0, 1/9)", "equivalent_wavevectors": 2, "frequency_cm-1": 50, "speed_km_per_s": 7.5, "lifetime_ps": 91, "percent_of_heat": 4.0}, {"branch": 2, "at": "q = (0, 0, 1/9)", "equivalent_wavevectors": 2, "frequency_cm-1": 23, "speed_km_per_s": 3.6, "lifetime_ps": 280, "percent_of_heat": 3.0}, {"branch": 1, "at": "q = (0, 1/17, 1/9)", "equivalent_wavevectors": 4, "frequency_cm-1": 34, "speed_km_per_s": 4.0, "lifetime_ps": 110, "percent_of_heat": 2.5}, {"branch": 2, "at": "q = (0, 1/17, 0)", "equivalent_wavevectors": 2, "frequency_cm-1": 27, "speed_km_per_s": 4.2, "lifetime_ps": 170, "percent_of_heat": 2.3}, {"branch": 1, "at": "q = (1/3, 0, 0)", "equivalent_wavevectors": 2, "frequency_cm-1": 36, "speed_km_per_s": 3.8, "lifetime_ps": 140, "percent_of_heat": 2.3}, {"branch": 3, "at": "q = (0, 1/17, 0)", "equivalent_wavevectors": 2, "frequency_cm-1": 49, "speed_km_per_s": 7.5, "lifetime_ps": 40, "percent_of_heat": 1.8}, {"branch": 2, "at": "q = (0, 1/17, 1/9)", "equivalent_wavevectors": 4, "frequency_cm-1": 43, "speed_km_per_s": 4.5, "lifetime_ps": 60, "percent_of_heat": 1.7}, {"branch": 2, "at": "q = (1/3, 0, 0)", "equivalent_wavevectors": 2, "frequency_cm-1": 38, "speed_km_per_s": 4.0, "lifetime_ps": 95, "percent_of_heat": 1.7}], "heat_capacity_weighted_anharmonic_linewidth_percent_of_frequency": 1.3, "cubic_forces_at_classical_thermal_displacements_percent_of_harmonic": 14, "four_phonon_percent_of_heat_carrying_phonons_scattering": 5, "tunnelling_percent_of_conductivity": 2}, "measured": ["The measured thermal conductivity of the lattice is 11 W/(m K), along a, at room temperature, by the 2ω method, on a Mg-doped single crystal (Handwerg et al., arXiv:1506.05294, 2015). In this crystal's measurements the axes have been renamed where needed, so that a, b and c should be those of about 12.21, 3.04 and 5.80 Å. The papers and the calculated cell may name them otherwise.", "The measured thermal conductivity of the lattice is 29 W/(m K), along b, at room temperature, by the 2ω method, on a Mg-doped single crystal (Handwerg et al., arXiv:1506.05294, 2015). In this crystal's measurements the axes have been renamed where needed, so that a, b and c should be those of about 12.21, 3.04 and 5.80 Å. The papers and the calculated cell may name them otherwise.", "Another published value of the thermal conductivity of the lattice is 22.5 W/(m K), along b, at room temperature, by time-domain thermoreflectance, on a single crystal (Jiang et al., arXiv:1809.04762, 2018). In this crystal's measurements the axes have been renamed where needed, so that a, b and c should be those of about 12.21, 3.04 and 5.80 Å. The papers and the calculated cell may name them otherwise.", "Defects scatter too, so a real sample's value tends to lie below a perfect crystal's.", "Measured: thermal conductivity 0.2 W/(cm K) (β).", "Measured: thermal conductivity 21 W/(m K) (β)."], "ground_state": {"method": "r²SCAN", "program": "dft", "energy_above_hull_meV_per_atom": 0, "magnetic_order": "none"}, "notes_on_the_results": {"notes": ["The direction of the lowest principal value lies 5° from a.", "The conductivity would be 6% higher without four-phonon scattering, and 1% lower in the relaxation-time approximation.", "Our own correction for the longest sound waves, which phono3py's mesh samples poorly, gives 14% of the conductivity.", "A separate calculation of its harmonic spectrum, by frozen waves, found no imaginary mode at its own wavevectors."]}, "run_times": {"this_property": ["Drawing of randomly displaced supercells: 2 s on 4 vCPUs (AMD EPYC).", "r²SCAN single point, 138 runs: from 6 s (30 atoms, 2×2×2 k-mesh) to 49 s (50 atoms, 8 k-points) on 4 vCPUs (AMD EPYC), summing to 45 min.", "r²SCAN single point, 8 runs (50 atoms, 12 k-points): 12 to 34 s each on 16 vCPUs, summing to 2.1 min.", "r²SCAN DFPT permittivity and Born charges with their ground state (10 atoms, 96 k-points, 10×10×10 k-mesh for the field's response in a reduced basis): 2.6 min on 16 vCPUs (AMD EPYC).", "phono3py and FourPhonon, phonon Boltzmann transport with three-phonon scattering and randomly sampled four-phonon processes, after a fit of force constants to given forces (10 atoms, 918 three-phonon q-points): 4.3 min on 16 vCPUs (Intel Xeon).", "Together these used 5.4 vCPU-hours."]}}